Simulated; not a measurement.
{"formula": "LaSbO4", "space_group": "P2_1/c", "property": "point defect", "of": {"defect": "interstitial O"}, "method": {"name": "HSE06 supercell at one k-point, with the atoms held where r²SCAN left them after a search in PBEsol, and corrected for its size", "program": "VASP 6.6.1, with our DFT code for the band gap and the permittivities, and pydefect 0.10.1 for the correction", "known_error": "This sort of defect wasn't checked systematically, but donors' levels deeper than 0.1 eV were 0.3 eV from measured ones on average, and anion vacancies' 0.5 eV."}, "notes": ["Charges from +2 to −2 were calculated, in a supercell of 96 atoms whose images lie 10.8 Å apart. There, at one mean-value k-point, away from Γ, VASP relaxed 16 defect structures with PBEsol, and then, with r²SCAN, the best at each charge that the defect held. A relaxation stops, often at its first step in the second functional, once it is predicted to gain under 4 meV more in the first or 8 meV in the second, and that gain is counted. One that runs out of steps may have up to 50 meV left. The size correction (after Kumagai and Oba) uses a static permittivity of 12.4 to 18.3 by axis.", "Each charge's spin was chosen at a k-point that splits degenerate levels, and in PBEsol unless another came close there, so a higher one may be the true one. Only its likeliest places were calculated, so a lower one may have been missed. Only the nearest neighbours are listed, so longer bonds may be left out.", "The remaining notes are on the crystal's structure and ground state.", "The gap in r²SCAN is typically 20 to 30% too narrow, by our tests."], "caution": "Some of these results are doubtful; see the notes after them.", "structure": {"cell": {"a": 5.421, "b": 5.095, "c": 13.672, "beta": 109.52}, "sites": [["La", "4e", 0.1553, 0.1994, 0.1638], ["Sb", "4e", 0.4189, 0.2485, 0.4306], ["O", "4e", 0.0877, 0.1244, 0.333], ["O", "4e", 0.2563, 0.5638, 0.4722], ["O", "4e", 0.3632, 0.0714, 0.5552], ["O", "4e", 0.4948, 0.1045, 0.8136]], "relaxed_in": "r²SCAN", "starting_structure": "a calculated one from the Materials Project"}, "values": {"host_band_gap_eV": 4.96, "stable_charges": [2, 1, 0, -2], "transition_levels": [{"charges": "+2/+1", "above_valence_band_eV": 0.86, "below_conduction_band_eV": 4.1}, {"charges": "+1/0", "above_valence_band_eV": 1.03, "below_conduction_band_eV": 3.93}, {"charges": "0/-2", "above_valence_band_eV": 2.96, "below_conduction_band_eV": 2.0}]}, "ground_state": {"method": "r²SCAN", "program": "our DFT code", "energy_above_hull_meV_per_atom": 0, "magnetic_order": "none"}, "notes_on_the_results": {"notes": ["VASP then ran HSE06 on five of the defect's structures and on the perfect cell, with the atoms held. Those are the states that were stable in r²SCAN or might become so, and the hybrid hasn't tested any other charge. The valence-band top is the perfect cell's highest level, moved by r²SCAN's step from its k-point to the true top, and the gap of 5.0 eV is HSE06's by our DFT code. These values leave out spin–orbit coupling, which hardly changes the ground state's gap.", "As the Fermi level rises through the gap, the defect's charge goes from +2 to +1, then 0, then −2. (+2/+1) lies 0.86 eV above the valence-band top and 4.10 eV below the conduction-band bottom. (+1/0) lies 1.03 eV above the valence-band top and 3.93 eV below the conduction-band bottom. (0/−2) lies 2.96 eV above the valence-band top and 2.00 eV below the conduction-band bottom. It takes more than one electron at once (negative U), and there the charge −1 lies 0.42 eV higher.", "Counting from the valence-band top, the study from r²SCAN's energies, in the same gap, has (+2/+1) at 0.74 eV; (+1/0) at 1.19 eV; (0/−2) at 2.78 eV.", "At a charge of −2, it has 1 Sb at 2.03 Å, 1 O at 2.42 Å and 3 La at 2.51 to 2.57 Å, and 2 O atoms have moved 0.7 Å away from it. At a charge of 0, it has 1 O at 1.48 Å. At a charge of +1, with one unpaired electron and 78% of the atoms' spin on two O, it has 1 O at 1.40 Å. At a charge of +2, it has 2 O at 1.47 to 1.54 Å.", "At a charge of +1, HSE06 leaves a force of 2.4 eV/Å, net of any in the perfect cell, on an atom, so that state might gain up to some tenths of an eV by relaxing.", "The charge +1 is stable by only 0.09 eV, which is within this method's error, so it may not be stable at all. In the study in r²SCAN, the last hole at a charge of +2 is bound hardly more deeply, if at all, than one that traps itself in the perfect crystal, which gains 0.83 eV with its self-interaction avoided. So it may belong or pass to the host, and that charge may not be stable. HSE06 often makes so wide a gap too narrow, by a few tenths of an eV or, in the widest, by over 2 eV, so levels may lie further from one edge or both than is given, and one just inside the true gap may be missed.", "The remaining notes are on the crystal's structure and ground state.", "Only estimates put some other structures of this formula higher, so one may still be lower. They rest partly on a stored DFT result in ABINIT's r²SCAN, shifted by a fit to the scale of our DFT code's r²SCAN, and partly on a structure that a learned potential relaxed, and DFT didn't."]}, "run_times": {"this_property": ["Our DFT code, r²SCAN single point (24 atoms, 32 k-points): 17 s on 4 vCPUs (AMD EPYC).", "Our DFT code, HSE06 single point (24 atoms, 18 k-points): 1.7 min on 16 vCPUs (AMD EPYC).", "Our DFT code, r²SCAN single point with band energies (24 atoms, 60 k-points, bands at 4 k-points): 11 s on 16 vCPUs (AMD EPYC).", "Our DFT code, r²SCAN DFPT Γ-point phonons, permittivity and Born charges with their ground state (24 atoms, 32 k-points, further k-points of its own for the field's response): 80 s on 16 vCPUs (AMD EPYC).", "pydefect, finite-size charge corrections, 19 runs: 2 to 3 s each on 4 vCPUs, summing to 45 s.", "Its runs, timed or not, include those on the perfect crystal, and the semilocal search for the defect's structures."]}}